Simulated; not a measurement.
{"formula": "SrCa2SnTe4", "space_group": "P2/m", "property": "electric field gradients and quadrupole couplings", "method": {"name": "r²SCAN+rVV10", "program": "dft", "known_error": "In our tests on 74 crystals, 83 quadrupole couplings of various elements lay typically 10% from the measured ones, and within 25% four times in five, though small ones can be far off."}, "notes": ["The gradients are for atoms at rest. Vzz is the tensor's principal value of largest size. A coupling is the size of eQVzz/h, for the isotope's tabulated quadrupole moment Q (Stone, IAEA, INDC(NDS)-0833, 2021). A site's number counts its element's sites in the structure's order.", "Spin–orbit coupling is left out, which can move the gradients at and beside Sn and Te. In our tests it moved some heavy elements' by next to nothing, and Bi's in Bi₂Se₃ by over half.", "The remaining notes are on the crystal's structure and ground state.", "The gap in r²SCAN+rVV10 is typically 20 to 30% too narrow, by our tests."], "caution": "Some of these results are doubtful; see the notes after them.", "structure": {"cell": {"a": 7.885, "b": 4.548, "c": 7.912, "beta": 109.41}, "sites": [["Sr", "1a", 0, 0, 0], ["Ca", "1f", 0, 0.5, 0.5], ["Ca", "1g", 0.5, 0, 0.5], ["Sn", "1e", 0.5, 0.5, 0], ["Te", "2m", 0.2536, 0, 0.7444], ["Te", "2n", 0.2584, 0.5, 0.2593]], "relaxed_in": "r²SCAN+rVV10", "starting_structure": "a calculated one from the Alexandria database"}, "values": {"sites": {"Sr": {"Vzz_1e21_V_per_m2": -0.35, "asymmetry": 0.21, "isotope": "87Sr", "quadrupole_coupling_size_MHz": 2.57, "highest_NQR_line_MHz": 0.426}, "Ca1": {"Vzz_1e21_V_per_m2": -0.118, "asymmetry": 0.41, "Vzz_axis": "at 51° to its shortest bond (to Te)", "isotope": "43Ca", "quadrupole_coupling_size_MHz": 0.116, "highest_NQR_line_MHz": 0.024}, "Ca2": {"Vzz_1e21_V_per_m2": -0.084, "asymmetry": 0.81, "Vzz_axis": "along b", "isotope": "43Ca", "quadrupole_coupling_size_MHz": 0.083, "highest_NQR_line_MHz": 0.017}, "Sn": {"Vzz_1e21_V_per_m2": -0.79, "asymmetry": 0.2}, "Te1": {"Vzz_1e21_V_per_m2": -14.6, "asymmetry": 0.14}, "Te2": {"Vzz_1e21_V_per_m2": 14.4, "asymmetry": 0.01}}}, "ground_state": {"method": "r²SCAN+rVV10", "program": "dft", "energy_above_hull_meV_per_atom": 35, "magnetic_order": "none"}, "notes_on_the_results": {"notes": ["Where the asymmetry is near 1, Vzz's sign and axis say little."]}, "run_times": {"this_property": ["r²SCAN+rVV10 single point with electric field gradients (8 atoms, 128 k-points): 19 s on 4 vCPUs (AMD EPYC)."]}}